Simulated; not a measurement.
{"series": "Single impacts of Ar on a monolayer of WS₂, along the normal, aimed at point 2 of an evenly scattered sequence", "what_changes": "the impact's energy", "about": "These values are gathered from the members' own records, and the series may have further members that aren't given here. A pair of members is compared in the methods that have both. The methods disagree on it if two put it in opposite orders, each by more than any stated margin, and it's otherwise too close to tell if one is within that margin. Signs are counted likewise. A percentage is null where the mean size is within the margin. Agreement between methods doesn't show that they're right.", "quantities": [{"quantity": "the share of its energy that the projectile takes away, in %", "methods_and_checks": ["Each value is from one trajectory of a neutral atom into a slab at rest, by Born–Oppenheimer dynamics in VASP in the functional that is named. It hasn't been checked against measurements. The periodic cells are small, which can change what leaves and the damage. Such cells were tested against much larger ones with Ar, on a learned potential. Where either cell lost an atom off its top, both lost as many in about 70%. The counts of broken bonds differed by 28% of their mean. Bonds are judged by distance."], "members": [{"member": "25 eV", "note": "In r²SCAN: The Ar is reflected, and keeps 5.21 eV (20.8% of its energy). Nothing else leaves within 702 fs. No bond is left broken or new. Its own record lists a doubt.", "r²SCAN": 20.8}, {"member": "50 eV", "note": "In r²SCAN: The Ar is reflected, and keeps 2.63 eV (5.3% of its energy). Knocked off the top: S and S. Once relaxed, atoms of the slab that have moved by over 1 Å: 2 S (the deepest began 3.1 Å beneath the host's top), of which 1 took a like atom's place. The furthest move is 3.63 Å. Bonds between its remaining atoms that are broken: 3 W–S. New ones: 1 S–S (1.93 Å). Its own record lists a doubt.", "r²SCAN": 5.3}]}, {"quantity": "the projectile's greatest depth beneath the host's highest atom, in Å", "methods_and_checks": ["Each value is from one trajectory of a neutral atom into a slab at rest, by Born–Oppenheimer dynamics in VASP in the functional that is named. It hasn't been checked against measurements."], "members": [{"member": "25 eV", "note": "Its own record lists a doubt.", "r²SCAN": -0.21}, {"member": "50 eV", "note": "Its own record lists a doubt.", "r²SCAN": 0.63}]}, {"quantity": "the greatest kinetic energy of any of the slab's atoms, in eV", "methods_and_checks": ["Each value is from one trajectory of a neutral atom into a slab at rest, by Born–Oppenheimer dynamics in VASP in the functional that is named. It hasn't been checked against measurements."], "members": [{"member": "25 eV", "note": "Its own record lists a doubt.", "r²SCAN": 4.49}, {"member": "50 eV", "note": "Its own record lists a doubt.", "r²SCAN": 8.72}]}, {"quantity": "the potential energy at the step with the greatest force on the projectile, in eV", "methods_and_checks": ["Single points in VASP on structures from one r²SCAN trajectory for each member, counted from the slab at rest and the projectile far away. All the methods share those structures, and what an impact leaves is partly chance, so their agreement doesn't make a jump between members a trend. No such energy has been checked against a measurement."], "members": [{"member": "25 eV", "note": "Its own record lists a doubt.", "r²SCAN": 10.82, "r²SCAN+rVV10": 10.64, "PBEsol": 9.97, "RPBE": 11.24}, {"member": "50 eV", "note": "Its own record lists a doubt.", "r²SCAN": 32.54, "r²SCAN+rVV10": 32.33, "PBEsol": 30.7, "RPBE": 33.11}], "agreement": {"margin": 0.2, "all methods": {"on_each_member's_sign": {"agree": 2, "disagree": 0}, "on_each_pair's_order": {"agree": 1, "disagree": 0}}, "r²SCAN+rVV10 against r²SCAN": {"on_each_member's_sign": {"agree": 2, "disagree": 0}, "on_each_pair's_order": {"agree": 1, "disagree": 0}, "mean_difference": -0.195, "mean_absolute_difference_as_percent_of_the_mean_size": 0.9, "mean_absolute_difference_in_changes_between_members_as_percent_of_their_mean_size": 0.1}, "PBEsol against r²SCAN": {"on_each_member's_sign": {"agree": 2, "disagree": 0}, "on_each_pair's_order": {"agree": 1, "disagree": 0}, "mean_difference": -1.34, "mean_absolute_difference_as_percent_of_the_mean_size": 6.2, "mean_absolute_difference_in_changes_between_members_as_percent_of_their_mean_size": 4.6}, "RPBE against r²SCAN": {"on_each_member's_sign": {"agree": 2, "disagree": 0}, "on_each_pair's_order": {"agree": 1, "disagree": 0}, "mean_difference": 0.495, "mean_absolute_difference_as_percent_of_the_mean_size": 2.3, "mean_absolute_difference_in_changes_between_members_as_percent_of_their_mean_size": 0.7}}}]}